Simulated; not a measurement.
{"formula": "YFe4B4", "space_group": "P4_2/n", "property": "magnetic ground state among collinear orders", "method": {"name": "r²SCAN", "program": "dft", "known_error": "On metals of V to Ni other than oxides and halides in our tests, it told rightly whether a magnet has a net moment or is an antiferromagnet in 82 of 96, made strong magnets' net moments 14% too large on average, and gave moments to 13 of 22 that have no magnetic order. Its competing phases and elements may have used any of our builds. Put on one zero, their energies agreed within 0.13 meV per atom in nine of ten, but about one magnetic run in fifty ended in another state."}, "notes": ["The moments are spins alone, and a site's is that within a sphere whose radius is about 0.4 of its atom's shortest bond.", "r²SCAN puts the magnetic metals Cr, Fe and Co too low in energy beside many of their compounds, so one that has been made can seem unstable, most of all where that element is among its competing phases.", "Plain r²SCAN's moments in the antiferromagnetic metals that we tested were about right where the measured ones are large, but 1 to 2 μB too high where those are about 2 μB or less. Plain r²SCAN also gives moments, small or large, to many metals that have no magnetic order."], "caution": "Some of these results are doubtful; see the notes after them.", "structure": {"origin_choice": 2, "cell": {"a": 6.989, "c": 3.872}, "sites": [["Y", "2a", 0.25, 0.25, 0.25], ["Fe", "8g", 0.1154, 0.6309, 0.1331], ["B", "8g", 0.0536, 0.9187, 0.138]], "relaxed_in": "r²SCAN", "starting_structure": "a calculated one from the Alexandria database"}, "values": {"magnetic_order": "antiferromagnetic", "kind_of_order_is_decided_in_this_method": true, "net_moment_μB_per_formula_unit": 0.0, "site_moments_μB": {"Y": [0.05, -0.05], "Fe": [1.73, -1.73]}, "list_of_orders": [{"order": "the ground state's order (spins opposed in all of the Fe–Fe pairs at 2.49 Å, 2/5 at 2.61 Å and all at 3.87 Å)", "energy_meV_per_magnetic_atom": -80}, {"order": "spins opposed in all of the Fe–Fe pairs at 2.49 Å, 2/5 at 2.61 Å and half at 3.87 Å", "energy_meV_per_magnetic_atom": -68}, {"order": "spins opposed in all of the Fe–Fe pairs at 2.49 Å, 2/5 at 2.61 Å and none at 3.87 Å", "energy_meV_per_magnetic_atom": -61}, {"order": "spins opposed in none of the Fe–Fe pairs at 2.49 Å, 2/5 at 2.61 Å and half at 3.87 Å", "energy_meV_per_magnetic_atom": -30}, {"order": "parallel spins (1.1 μB on Fe)", "energy_meV_per_magnetic_atom": 0}]}, "ground_state": {"method": "r²SCAN", "program": "dft", "energy_above_hull_meV_per_atom": 40}, "notes_on_the_results": {"notes": ["By their coarse meshes of k-points, the list's energies can be several meV off.", "Learned potentials relaxed some other structures of this formula and put them higher, and DFT didn't calculate them, so one may still be lower.", "Spins are opposed in all of the Fe–Fe pairs at 2.51 Å and in half at 2.63 Å.", "This is the lowest state found from 37 collinear starts. The list's distances and energies, per Fe, are from rougher runs with fewer k-points, on the structure relaxed from parallel spins. With the two compared states relaxed and with the full k-points, this state lies 90 meV per Fe below parallel spins. The list leaves out further states, from −21 up."]}}